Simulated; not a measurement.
{"formula": "La2Mg4FePt", "space_group": "Amm2", "property": "relaxed structure and formation energy", "method": {"name": "r²SCAN", "program": "dft", "known_error": "On magnetic metals in our tests, it missed measured formation enthalpies by 0.08 eV per atom and volumes by 2% on average. Its competing phases and elements may have used any of our builds. Put on one zero, their energies agreed within 0.13 meV per atom in nine of ten, but about one magnetic run in fifty ended in another state."}, "notes": ["A learned potential took the relaxation's first steps, and DFT finished it. No distortion of lower symmetry was looked for, except any that an order of spins or orbitals brings, so the crystal may be unstable against one.", "The values with spin–orbit coupling rest on a further run, with no atom moved and the spins started along c. All the others leave it out.", "The hull is built from a list of measured and predicted phases of these elements, in the same method. Most of those were relaxed by a learned potential and then loosely by DFT, which in a few left the potential's cell as it was.", "In our tests the cohesive energies of 22 transition metals missed by 0.4 eV per atom on average, and a compound carries its elements' errors in proportion.", "The states at the Fermi level are averaged over about 0.1 eV.", "A label such as La1 counts that element's sites, in the structure's order.", "Our list of phases has no other structure of this formula, so none was compared.", "r²SCAN puts the magnetic metals Cr, Fe and Co too low in energy beside many of their compounds, so one that has been made can seem unstable, most of all where that element is among its competing phases. In our tests, the formation energies of CoSb, Co₂P, Zr₂Co, HfCo₂, FeGe, FeSi and Cr₃Si lay about 0.1 to 0.2 eV per atom above measured ones, but those of Pt's alloys with Cr or Fe (CrPt₃, FePt, FePt₃ and Fe₃Pt) lay about as far below.", "r²SCAN can give a metal moments that are too large, or that the real one lacks, and can choose the wrong order."], "values": {"formation_energy_eV_per_atom": -0.321, "energy_above_hull_meV_per_atom": 115, "cohesive_energy_eV_per_atom": 3.45, "band_gap_eV": 0.0, "states_at_fermi_level_per_eV_per_atom": 0.5, "unenhanced_sommerfeld_coefficient_mJ_per_K2_per_mol_of_atoms": 1.18, "density_g_per_cm3": 5.5, "volume_Å3_per_atom": 23.64, "magnetic_order": "ferromagnetic", "kind_of_order_is_decided_in_this_method": true, "net_moment_μB_per_formula_unit": 2.12, "formation_energy_with_spin_orbit_eV_per_atom": -0.313, "band_gap_with_spin_orbit_eV": 0.0, "states_at_fermi_level_with_spin_orbit_per_eV_per_atom": 0.5, "dimensions_of_bonding": 3, "is_polar": true, "nearest_neighbours_Å": {"Mg–Fe": 2.81, "Mg–Pt": 2.81, "La–Fe": 2.86, "La–Pt": 2.96}, "neighbours": {"La1": "3 Fe (1 at 2.86 and 2 at 3.17 Å) and 10 Mg (2 at 3.41, 4 at 3.50 and 4 at 3.53 Å)", "La2": "3 Pt (1 at 2.96 and 2 at 3.10 Å) and 10 Mg (2 at 3.36, 4 at 3.50 and 4 at 3.51 Å)", "Mg1": "2 Fe at 2.81 Å, 1 Pt at 2.83 Å, 4 Mg (2 at 3.05, 1 at 3.30 and 1 at 3.37 Å) and 5 La (1 at 3.41 and 4 at 3.50 Å)", "Mg2": "2 Pt at 2.81 Å, 1 Fe at 2.87 Å, 4 Mg (2 at 3.05, 1 at 3.25 and 1 at 3.37 Å) and 5 La (1 at 3.36, 2 at 3.51 and 2 at 3.53 Å)", "Fe": "6 Mg (4 at 2.81 and 2 at 2.87 Å) and 3 La (1 at 2.86 and 2 at 3.17 Å)", "Pt": "6 Mg (4 at 2.81 and 2 at 2.83 Å) and 3 La (1 at 2.96 and 2 at 3.10 Å)"}, "lowest_mixture_of_other_formulas": [{"formula": "LaMg3", "space_group": "Fm-3m", "share_of_atoms": 0.5, "formation_energy_eV_per_atom": -0.152, "structure_is_from": "the Materials Project"}, {"formula": "LaMgPt", "space_group": "P-62m", "share_of_atoms": 0.375, "formation_energy_eV_per_atom": -0.959, "structure_is_by_analogy": true}, {"formula": "Fe", "share_of_atoms": 0.125}], "energy_above_that_mixture_meV_per_atom": 115}, "structure": {"cell": {"a": 8.415, "b": 4.346, "c": 10.342}, "sites": [["La", "2a", 0, 0, 0], ["La", "2b", 0.5, 0, 0.1139], ["Mg", "4c", 0.1963, 0, 0.7116], ["Mg", "4c", 0.3068, 0, 0.3982], ["Fe", "2a", 0, 0, 0.2765], ["Pt", "2b", 0.5, 0, 0.8281]], "relaxed_in": "r²SCAN", "before_relaxation": {"source": "a calculated one from the Open Quantum Materials Database", "space_group": "Amm2", "cell": {"a": 8.432, "b": 4.238, "c": 10.252}, "sites": [["La", "2a", 0, 0, 0], ["La", "2b", 0.5, 0, 0.1187], ["Mg", "4c", 0.1895, 0, 0.7133], ["Mg", "4c", 0.2998, 0, 0.401], ["Fe", "2a", 0, 0, 0.2815], ["Pt", "2b", 0.5, 0, 0.8303]]}}, "notes_on_the_results": {"notes": ["The formation energy is relative to double hcp La, hcp Mg, ferromagnetic bcc Fe and fcc Pt."]}, "run_times": {"relaxation_and_ground_state": ["The learned potential PET-OMat, first guess at the structure, which DFT may not use (8 atoms): 8 s on 4 vCPUs (AMD EPYC).", "r²SCAN single point, 5 runs (8 atoms): from 29 s (240 k-points, light settings) to 74 s (320 k-points, spin-polarised, light settings) on 4 vCPUs (Intel Xeon), summing to 4.3 min.", "r²SCAN single point, 10 runs (spin-polarised): from 21 s (8 atoms, 480 k-points) to 6.0 min (32 atoms, 150 k-points) on 16 vCPUs, summing to 16 min.", "r²SCAN relaxation (8 atoms, 240 k-points, spin-polarised, 6 steps): 56 s on 16 vCPUs (Intel Xeon).", "r²SCAN single point with band energies (8 atoms, 600 k-points, bands at 222 k-points, spin-polarised): 39 s on 16 vCPUs (AMD EPYC).", "r²SCAN single point with density of states (8 atoms, 108 k-points, 864-point k-mesh for the density of states, spin-polarised): 55 s on 16 vCPUs (Intel Xeon).", "r²SCAN+SOC single point with density of states (8 atoms, 108 k-points, 864-point k-mesh for the density of states): 59 s on 16 vCPUs (Intel Xeon).", "Together these used 5.5 vCPU-hours."]}}